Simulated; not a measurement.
{"formula": "Ti2PS2", "space_group": "R-3m", "property": "relaxed structure and formation energy", "method": {"name": "r²SCAN+rVV10", "program": "dft", "known_error": "On layered crystals in our tests, it missed measured formation enthalpies by 0.08 eV per atom and volumes by 1.9% on average. Its competing phases and elements may have used any of our builds. Put on one zero, their energies agreed within 0.13 meV per atom in nine of ten, but about one magnetic run in fifty ended in another state."}, "notes": ["A learned potential took the relaxation's first steps, and DFT finished it. No distortion of lower symmetry was looked for, except any that an order of spins or orbitals brings, so the crystal may be unstable against one.", "The hull is built from a list of measured and predicted phases of these elements, in the same method. Most of those were relaxed by a learned potential and then loosely by DFT, which in a few left the potential's cell as it was.", "In our tests the cohesive energies of 22 transition metals missed by 0.4 eV per atom on average, and a compound carries its elements' errors in proportion.", "The states at the Fermi level are averaged over about 0.1 eV.", "Our list of phases has no other structure of this formula, so none was compared."], "values": {"formation_energy_eV_per_atom": -1.402, "energy_above_hull_meV_per_atom": 73, "cohesive_energy_eV_per_atom": 5.31, "band_gap_eV": 0.0, "states_at_fermi_level_per_eV_per_atom": 0.48, "unenhanced_sommerfeld_coefficient_mJ_per_K2_per_mol_of_atoms": 1.14, "density_g_per_cm3": 3.57, "volume_Å3_per_atom": 17.74, "magnetic_order": "none", "dimensions_of_bonding": 2, "is_polar": false, "nearest_neighbours_Å": {"Ti–S": 2.42, "Ti–P": 2.48}, "neighbours": {"Ti": "3 S at 2.42 Å and 3 P at 2.48 Å [TiS₃P₃ octahedron]", "P": "6 Ti at 2.48 Å", "S": "3 Ti at 2.42 Å"}, "shortest_distances_of_other_pairs_Å": {"Ti–Ti": 3.44}, "lowest_mixture_of_other_formulas": [{"formula": "Ti2S3", "space_group": "Cc", "share_of_atoms": 0.667, "formation_energy_eV_per_atom": -1.67, "structure_is_by_analogy": true}, {"formula": "TiP2", "space_group": "Pnma", "share_of_atoms": 0.2, "formation_energy_eV_per_atom": -0.918, "structure_is_from": "the Materials Project"}, {"formula": "TiP", "space_group": "P6_3/mmc", "share_of_atoms": 0.133, "formation_energy_eV_per_atom": -1.333, "structure_is_from": "the Materials Project"}], "energy_above_that_mixture_meV_per_atom": 73}, "structure": {"cell": {"a": 3.444, "c": 25.898}, "sites": [["Ti", "6c", 0, 0, 0.3905], ["P", "3a", 0, 0, 0], ["S", "6c", 0, 0, 0.2227]], "relaxed_in": "r²SCAN+rVV10", "before_relaxation": {"source": "a calculated one from the Alexandria database", "space_group": "R-3m", "cell": {"a": 3.453, "c": 27.125}, "sites": [["Ti", "6c", 0, 0, 0.388], ["P", "3a", 0, 0, 0], ["S", "6c", 0, 0, 0.2272]]}}, "notes_on_the_results": {"notes": ["Through its 3 P and 3 S, Ti shares edges with 9 Ti, and corners with 3 Ti (Ti–P–Ti 180°).", "The strongest bonds, judged by their lengths, form layers, and the shortest contact between those is S–S at 3.52 Å.", "The formation energy is relative to ω-Ti (lower in r²SCAN+rVV10 than its usual form), black P (measured enthalpies usually start from red P or else from white P, which lies higher) and orthorhombic S₈.", "The relaxed crystal is itself among the listed phases, one built by analogy with a form of Ti₂PTe₂.", "No lower state came from starting with parallel spins."]}, "run_times": {"relaxation_and_ground_state": ["The learned potential PET-MAD, first guess at the structure, which DFT may not use (5 atoms): 18 s on 4 vCPUs (AMD EPYC).", "r²SCAN+rVV10 single point, 4 runs (5 atoms): from 6 s (432 k-points, light settings) to 9 s (432 k-points, spin-polarised, light settings) on 4 vCPUs (AMD EPYC), summing to 31 s.", "r²SCAN+rVV10 relaxation (5 atoms, 432 k-points, 8 steps): 14 s on 4 vCPUs (AMD EPYC).", "r²SCAN+rVV10 relaxation (5 atoms, 1,058 k-points, 6 steps): 9 s on 16 vCPUs (AMD EPYC).", "r²SCAN+rVV10 single point with band energies (5 atoms, 675 k-points, bands at 267 k-points): 7 s on 16 vCPUs (AMD EPYC).", "Together these used 8.5 vCPU-minutes."]}}